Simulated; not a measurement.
{"material": "amorphous La₀.₈Ta₀.₂O₁.₇ on Si", "family": "amorphous insulators on silicon, germanium and other cubic channels", "design": {"channel": "Si", "host": "La", "guest": "Ta", "share": 0.2, "nitrogen": 0}, "what": "one cell of amorphous La₀.₈Ta₀.₂O₁.₇", "formula": "La27Ta7O58", "method": "Quenched from the melt with the learned potential PET-MAD, which also gave the vibrations, and relaxed with its cell in r²SCAN (our DFT code). The gap with vibrations is from one snapshot, so its difference from the gap at rest is noisy. A gap is at Γ. It passes over one filled level for every 20 anions, and up to as many empty ones that are spread over fewer than ten atoms. The optical permittivity is from r²SCAN in VASP.", "check_against_measurements": {"summary": "This method failed its check, against internal photoemission from one group on 12 channels and photoemission from seven groups on silicon. Between channels, a change in the insulator's conduction edge over the channel's valence edge was 0.68 eV off (root mean square), where 0.5 was allowed and predicting no change gives 0.70. A change of insulator was 0.69 eV off for electrons, against 0.64, and 0.87 for holes, against 0.92. Without silica, both were about twice as far off as predicting no change. Against internal photoemission, the conduction edges of insulators other than silica lay 0.5 eV too low on silicon, on average, and 0.5 eV too high on germanium. Barriers for holes were 0.7 eV too high on average, and Al₂O₃'s and HfO₂'s on silicon 0.9 to 2.3 eV too high. Nine of the alloy channels weren't compared, SiGe among them. The channel's gap, which the barrier for electrons subtracts, is unchecked, as are the density, the permittivity and the bonds.", "properties": {}}, "caveats": ["By our own rule, a cell is partly crystallised if its cations' strongest Bragg peak is over half a perfect crystal's. Glassy ones have 0.15 to 0.4 of it, and some lie between.", "The hybrid's gaps of these glasses can miss those of real films by about 2 eV either way. Silica's is 9.9 eV against a measured 8.9 (Afanas'ev and Stesmans, 2000)."], "quench_ps": 13.8, "partly_crystallised": true, "density_g_cm3": 6.785, "optical_permittivity_zz": 4.245, "gap_ev": {"r2scan": 4.147, "hse06": 5.19, "dielectric_dependent_pbe0": 5.811, "dielectric_dependent_pbe0_with_vibrations": 5.729}, "cations": {"La": {"anions_around": 7.185, "median_bond_angstrom": 2.492}, "Ta": {"anions_around": 5.286, "median_bond_angstrom": 1.961}}, "largest_force_left_ev_angstrom": 0.019, "structure_from_learned_potential": {"lattice_angstrom": [[11.307, 0.0, 0.0], [0.0, 11.307, 0.0], [0.0, 0.0, 11.307]], "sites_fractional": [["O", 0.0228, 0.9749, 0.7691], ["La", 0.9328, 0.3988, 0.6542], ["O", 0.1677, 0.4267, 0.2742], ["O", 0.3359, 0.9182, 0.8349], ["O", 0.588, 0.7397, 0.8399], ["O", 0.8189, 0.6052, 0.1876], ["O", 0.63, 0.2685, 0.3011], ["La", 0.1248, 0.1892, 0.3931], ["La", 0.5497, 0.7544, 0.0577], ["La", 0.0154, 0.7156, 0.6874], ["O", 0.9453, 0.5424, 0.8022], ["O", 0.5714, 0.5307, 0.4525], ["O", 0.7828, 0.7646, 0.0202], ["La", 0.3165, 0.2965, 0.682], ["O", 0.814, 0.1093, 0.0258], ["O", 0.9937, 0.8716, 0.0476], ["O", 0.6941, 0.049, 0.504], ["La", 0.9446, 0.0242, 0.2042], ["O", 0.2873, 0.1873, 0.2601], ["La", 0.7451, 0.5926, 0.8576], ["Ta", 0.4028, 0.0639, 0.8991], ["O", 0.2624, 0.6095, 0.4025], ["O", 0.7426, 0.9967, 0.737], ["O", 0.8004, 0.4405, 0.3511], ["O", 0.112, 0.8643, 0.5627], ["La", 0.1274, 0.7955, 0.3687], ["O", 0.2564, 0.352, 0.4857], ["O", 0.4865, 0.3303, 0.136], ["La", 0.9103, 0.9771, 0.5693], ["O", 0.1876, 0.1217, 0.6448], ["La", 0.3965, 0.6671, 0.7834], ["La", 0.4603, 0.3963, 0.944], ["La", 0.1327, 0.5011, 0.8857], ["O", 0.7355, 0.3231, 0.5932], ["O", 0.1018, 0.5318, 0.601], ["O", 0.3219, 0.4687, 0.791], ["La", 0.303, 0.9358, 0.618], ["O", 0.5278, 0.8729, 0.2523], ["La", 0.6629, 0.8207, 0.6609], ["O", 0.9214, 0.8075, 0.2674], ["O", 0.8713, 0.7832, 0.5411], ["La", 0.967, 0.4379, 0.2191], ["O", 0.7827, 0.332, 0.0967], ["O", 0.0133, 0.3573, 0.4509], ["Ta", 0.1477, 0.4869, 0.443], ["O", 0.4873, 0.0755, 0.3681], ["La", 0.8542, 0.9348, 0.8987], ["O", 0.8121, 0.3052, 0.8414], ["O", 0.0106, 0.3712, 0.0132], ["O", 0.6081, 0.5396, 0.0071], ["O", 0.9384, 0.0894, 0.4082], ["La", 0.2852, 0.582, 0.1707], ["La", 0.3373, 0.9802, 0.2343], ["O", 0.1046, 0.3145, 0.7643], ["O", 0.4449, 0.0877, 0.7255], ["O", 0.0131, 0.2206, 0.2068], ["O", 0.2665, 0.4284, 0.0319], ["La", 0.4367, 0.2865, 0.3564], ["O", 0.129, 0.9933, 0.2887], ["O", 0.5069, 0.3177, 0.5772], ["O", 0.0206, 0.5932, 0.3763], ["La", 0.1995, 0.8371, 0.9813], ["O", 0.6461, 0.8175, 0.4417], ["Ta", 0.884, 0.2638, 0.9806], ["O", 0.7613, 0.5552, 0.6124], ["La", 0.1919, 0.239, 0.0741], ["Ta", 0.0633, 0.1445, 0.7596], ["O", 0.5651, 0.499, 0.7402], ["La", 0.8105, 0.6475, 0.4086], ["O", 0.4525, 0.7783, 0.6165], ["La", 0.6409, 0.4688, 0.2051], ["La", 0.6413, 0.1692, 0.7156], ["O", 0.0453, 0.6287, 0.0831], ["O", 0.2765, 0.0369, 0.0284], ["La", 0.6221, 0.1608, 0.1069], ["O", 0.4856, 0.6169, 0.2192], ["O", 0.9375, 0.1764, 0.6612], ["O", 0.7277, 0.0333, 0.2574], ["O", 0.8347, 0.7686, 0.7796], ["O", 0.1774, 0.7042, 0.8196], ["Ta", 0.621, 0.4529, 0.5909], ["O", 0.0219, 0.1526, 0.9287], ["O", 0.5482, 0.2003, 0.9069], ["O", 0.3675, 0.6898, 0.9909], ["La", 0.7936, 0.2425, 0.4066], ["Ta", 0.6203, 0.973, 0.3675], ["La", 0.4556, 0.7171, 0.4054], ["O", 0.3131, 0.2125, 0.8887], ["O", 0.3209, 0.8758, 0.4208], ["O", 0.5106, 0.9944, 0.0124], ["O", 0.2452, 0.7882, 0.1849], ["Ta", 0.9154, 0.7282, 0.1201]]}, "structure_after_r2scan": {"lattice_angstrom": [[11.371, -0.015, 0.158], [-0.015, 11.27, -0.114], [0.158, -0.114, 11.357]], "sites_fractional": [["O", 0.0147, 0.9698, 0.7333], ["La", 0.9297, 0.4034, 0.6492], ["O", 0.1708, 0.4185, 0.2688], ["O", 0.328, 0.9147, 0.8423], ["O", 0.5727, 0.7492, 0.8468], ["O", 0.8163, 0.6074, 0.1876], ["O", 0.6288, 0.2755, 0.2988], ["La", 0.1185, 0.1827, 0.4009], ["La", 0.5495, 0.7489, 0.0609], ["La", 0.023, 0.7229, 0.6917], ["O", 0.9387, 0.5494, 0.8022], ["O", 0.5682, 0.5307, 0.4504], ["O", 0.7899, 0.7598, 0.0062], ["La", 0.3075, 0.3068, 0.6791], ["O", 0.8104, 0.1038, 0.0273], ["O", 0.9957, 0.8704, 0.0425], ["O", 0.6814, 0.0681, 0.5121], ["La", 0.9468, 0.0169, 0.2093], ["O", 0.2874, 0.1841, 0.268], ["La", 0.7382, 0.6076, 0.8399], ["Ta", 0.4052, 0.0575, 0.9048], ["O", 0.2674, 0.6034, 0.3993], ["O", 0.7475, 0.0244, 0.7519], ["O", 0.8029, 0.4447, 0.3497], ["O", 0.1726, 0.8068, 0.5868], ["La", 0.129, 0.7923, 0.3847], ["O", 0.2532, 0.3529, 0.4843], ["O", 0.48, 0.3391, 0.1404], ["La", 0.8691, 0.9722, 0.5672], ["O", 0.1914, 0.1227, 0.6302], ["La", 0.3816, 0.6692, 0.7861], ["La", 0.4592, 0.4021, 0.9483], ["La", 0.1219, 0.4974, 0.8917], ["O", 0.7335, 0.3281, 0.5895], ["O", 0.0935, 0.5349, 0.5921], ["O", 0.3155, 0.4712, 0.7924], ["La", 0.3094, 0.9376, 0.6201], ["O", 0.5403, 0.8678, 0.2656], ["La", 0.621, 0.8629, 0.69], ["O", 0.9196, 0.8064, 0.2589], ["O", 0.9412, 0.788, 0.5079], ["La", 0.9673, 0.4357, 0.2163], ["O", 0.7814, 0.3283, 0.0952], ["O", 0.011, 0.3586, 0.4462], ["Ta", 0.1464, 0.4849, 0.4364], ["O", 0.4902, 0.0816, 0.3647], ["La", 0.865, 0.9397, 0.8919], ["O", 0.8103, 0.304, 0.8394], ["O", 0.0105, 0.3551, 0.0122], ["O", 0.6112, 0.542, 0.0031], ["O", 0.9295, 0.081, 0.4106], ["La", 0.2883, 0.5781, 0.1742], ["La", 0.3411, 0.9788, 0.2402], ["O", 0.097, 0.3117, 0.7558], ["O", 0.4845, 0.0435, 0.7422], ["O", 0.0165, 0.2134, 0.2108], ["O", 0.2629, 0.4245, 0.0291], ["La", 0.4336, 0.2921, 0.3582], ["O", 0.1293, 0.9878, 0.3004], ["O", 0.5022, 0.3232, 0.5804], ["O", 0.0275, 0.5898, 0.3622], ["La", 0.2012, 0.8325, 0.9959], ["O", 0.6653, 0.8344, 0.4631], ["Ta", 0.8795, 0.2562, 0.975], ["O", 0.7628, 0.5575, 0.6048], ["La", 0.1972, 0.2383, 0.0858], ["Ta", 0.056, 0.1414, 0.7372], ["O", 0.5654, 0.5034, 0.739], ["La", 0.8225, 0.6552, 0.4117], ["O", 0.4495, 0.7748, 0.6189], ["La", 0.6445, 0.4716, 0.2047], ["La", 0.6431, 0.1866, 0.7259], ["O", 0.0438, 0.6221, 0.0794], ["O", 0.2758, 0.04, 0.0377], ["La", 0.6196, 0.1619, 0.1105], ["O", 0.4869, 0.6181, 0.2206], ["O", 0.9382, 0.1775, 0.6374], ["O", 0.7303, 0.0402, 0.2654], ["O", 0.8147, 0.7895, 0.7479], ["O", 0.1692, 0.6975, 0.8385], ["Ta", 0.6203, 0.4576, 0.5871], ["O", 0.004, 0.138, 0.9035], ["O", 0.5434, 0.2032, 0.9179], ["O", 0.369, 0.6801, 0.9949], ["La", 0.7912, 0.2427, 0.4025], ["Ta", 0.6212, 0.9783, 0.3726], ["La", 0.4595, 0.7173, 0.4102], ["O", 0.3171, 0.2002, 0.8745], ["O", 0.3314, 0.8814, 0.4214], ["O", 0.504, 0.9937, 0.0265], ["O", 0.2488, 0.7843, 0.1914], ["Ta", 0.9142, 0.7244, 0.1128]]}, "run_times": ["r²SCAN and HSE06 on the channel's crystal in our DFT code (8 atoms): 26 s on 16 vCPUs (Intel Xeon).", "melt, quench and vibrations of the glass with PET-MAD, 6 runs (92 atoms): 777 to 932 s each on 4 vCPUs (Intel Xeon).", "r²SCAN relaxation of the glass in our DFT code, 6 runs (92 atoms): 192 to 1,017 s each on 16 vCPUs (AMD EPYC, Intel Xeon).", "levels of the glass in our DFT code, once with HSE06 and twice with dielectric-dependent PBE0, 6 runs (92 atoms): 218 to 322 s each on 16 vCPUs (AMD EPYC).", "melt and quench of the insulator on the channel with PET-MAD, 10 runs (212 atoms): 1,022 to 1,381 s each on 16 vCPUs (AMD EPYC).", "r²SCAN relaxation of the stack in our DFT code, 10 runs (212 atoms): 130 to 277 s each on 16 vCPUs (AMD EPYC, Intel Xeon)."]}